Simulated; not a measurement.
{"formula": "Cs2MoO4", "space_group": "Pnma", "property": "band gap under pressure", "method": {"name": "r²SCAN, from cells of slightly less and more volume with the shape and atoms relaxed, at 0 K", "program": "dft", "known_error": "In our tests of r²SCAN on nine mostly stiff crystals without moments, the gap's dE/d ln V was on average 1.0 eV from the measured one and its dE/dP 7 meV per GPa, though a soft crystal's error per GPa can be many times that."}, "notes": ["The remaining notes are on the crystal's structure and ground state.", "In a wide-gap oxide of Ti, V, Nb, Ta, Mo or W, the gap in r²SCAN is typically 0 to 15% below the measured edge of absorption, by our tests."], "caution": "Some of these results are doubtful; see the notes after them.", "values": {"gap_slope_with_pressure_meV_per_GPa": 20.1, "gap_slope_with_log_volume_eV": -0.44, "least_direct_gap_slope_with_log_volume_eV": -0.48, "hydrostatic_bulk_modulus_GPa": 21.7}, "structure": {"cell": {"a": 8.543, "b": 6.539, "c": 11.626}, "sites": [["Cs", "4c", 0.0101, 0.25, 0.2058], ["Cs", "4c", 0.3299, 0.25, 0.9152], ["Mo", "4c", 0.2745, 0.25, 0.5785], ["O", "4c", 0.206, 0.25, 0.4344], ["O", "4c", 0.4811, 0.25, 0.5811], ["O", "8d", 0.2028, 0.0281, 0.6482]], "relaxed_in": "r²SCAN", "starting_structure": "a calculated one from the Materials Project"}, "ground_state": {"method": "r²SCAN", "program": "dft", "energy_above_hull_meV_per_atom": 0, "band_gap_eV": 5.09, "magnetic_order": "none"}, "notes_on_the_results": {"notes": ["With 2% less and more volume (steps of 0.02 in ln V), and the shape and atoms relaxed, the pressure changes by +0.46 and −0.41 GPa, which is a bulk modulus of 21.7 GPa. Each 1% of volume changes a by 0.26%, b by 0.43% and c by 0.31%.", "The r²SCAN gap changes by +8 meV when squeezed and by −10 meV when stretched, so dE/d ln V is −0.44 eV and dE/dP is 20.1 meV per GPa.", "The least direct gap changes by +10 meV when squeezed and by −10 meV when stretched, so its dE/d ln V is −0.48 eV and its dE/dP is 22.0 meV per GPa.", "A slope of under 1 eV in the volume is within the method's error, so even its sign is unsure."]}, "run_times": {"this_property": ["r²SCAN relaxation in a fixed cell, 8 runs (28 atoms, 72 k-points): from 19 s (2 steps) to 35 s (4 steps) on 16 vCPUs (AMD EPYC), summing to 3.6 min.", "r²SCAN single point with band energies, 3 runs (28 atoms, 18 k-points): from 14 s (bands at 34 k-points) to 15 s (bands at 33 k-points) on 16 vCPUs (AMD EPYC), summing to 44 s.", "Together these used 70 vCPU-minutes."]}}